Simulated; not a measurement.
{"series": "Guests as interstitials at the coincidence interface of tetragonal WSi2(110) with Ti-terminated TiN(111)", "what_changes": "the guest", "about": "These values are gathered from the members' own records, and the series may have further members that aren't given here. A pair of members is compared in the methods that have both. The methods disagree on it if two put it in opposite orders, each by more than any stated margin, and it's otherwise too close to tell if one is within that margin. Signs are counted likewise. A percentage is null where the mean size is within the margin. Agreement between methods doesn't show that they're right.", "quantities": [{"quantity": "segregation energy, in eV: the guest's lowest form at the interface less its lowest in the bulk, so negative where it's bound", "methods_and_checks": ["r²SCAN relaxations, from a learned potential's search, with the other methods as single points on those structures, scaled to their own lattices. They're at 0 K, with one guest in a small periodic cell. A guest is kept to its named sort of site, in the bulk too, though it may prefer another. In our tests on 6 cases at interfaces, twice the area moved the lowest segregation energy by 0.04 eV on average (8% of the mean size, and at most 0.11 eV), and the change in the work of separation by 0.07 eV on average (8% of the mean size, and at most 0.18 eV). Harder searches on other potentials found a form over 0.05 eV lower, in the bulk or at the interface, in none of 20 random cases, and on the faces in 4 of 20. None of those tests had a compound wire or SiO2. An added guest in a conducting compound has many forms. The perfect crystal's energy, from which a segregation energy counts, is corrected to a cell of 432 sites, by a method's own change there, or else by that of r²SCAN (or RPBE, for RPBE+D4). In MoSi2 and WSi2 a defect's energy can converge slowly with the cell's size. So a weak binding's sign may differ at a lower coverage. Too few measurements could be compared to pass or fail our segregation energies at interfaces. Against the only one, a loosely measured enthalpy at Al's interface with Al₂O₃, r²SCAN bound the guest too weakly, by 57% of the measured size."], "members": [{"member": "B as an interstitial", "r²SCAN": -2.19, "PBEsol": -2.13, "RPBE": -2.12}, {"member": "C as an interstitial", "r²SCAN": -3.81, "PBEsol": -3.52, "RPBE": -3.28}, {"member": "N as an interstitial", "r²SCAN": -3.89, "PBEsol": -3.56, "RPBE": -3.4}, {"member": "O as an interstitial", "r²SCAN": -4.03, "PBEsol": -3.72, "RPBE": -3.59}, {"member": "F as an interstitial", "r²SCAN": -4.47, "PBEsol": -4.33, "RPBE": -4.1}], "agreement": {"margin": 0.05, "all methods": {"on_each_member's_sign": {"agree": 5, "disagree": 0}, "on_each_pair's_order": {"agree": 9, "disagree": 0, "too_close_to_tell": 1}}, "PBEsol against r²SCAN": {"on_each_member's_sign": {"agree": 5, "disagree": 0}, "on_each_pair's_order": {"agree": 9, "disagree": 0, "too_close_to_tell": 1}, "mean_difference": 0.226, "mean_absolute_difference_as_percent_of_the_mean_size": 6.1, "mean_absolute_difference_in_changes_between_members_as_percent_of_their_mean_size": 14.9}, "RPBE against r²SCAN": {"on_each_member's_sign": {"agree": 5, "disagree": 0}, "on_each_pair's_order": {"agree": 10, "disagree": 0}, "mean_difference": 0.38, "mean_absolute_difference_as_percent_of_the_mean_size": 10.3, "mean_absolute_difference_in_changes_between_members_as_percent_of_their_mean_size": 21.8}}}, {"quantity": "change in the ideal work of separation, in eV for each guest, when the interface is parted into two free faces, with the guest on the face of the wire", "methods_and_checks": ["r²SCAN relaxations, from a learned potential's search, with the other methods as single points on those structures, scaled to their own lattices. They're at 0 K, with one guest in a small periodic cell. A guest is kept to its named sort of site, in the bulk too, though it may prefer another. In our tests on 6 cases at interfaces, twice the area moved the lowest segregation energy by 0.04 eV on average (8% of the mean size, and at most 0.11 eV), and the change in the work of separation by 0.07 eV on average (8% of the mean size, and at most 0.18 eV). Harder searches on other potentials found a form over 0.05 eV lower, in the bulk or at the interface, in none of 20 random cases, and on the faces in 4 of 20. None of those tests had a compound wire or SiO2. An added guest in a conducting compound has many forms. This sort missed its lab check, of the sign of a guest's effect on adhesion. With the guest in the lowest form that counted on either face, r²SCAN (in some cases r²SCAN+rVV10) had the right sign in 12 of 13 cases where it lowers a measured adhesion, and in 6 of 11 where it raises one (3 of 11 before we found values on oxides' faces unsound, and stopped counting them). With the guest kept on the wire's face those were 9 of 13 and 9 of 11. Most of the measurements are loose, and a bare face can be far more reactive than a real one."], "members": [{"member": "B as an interstitial", "note": "In r²SCAN, PBEsol and RPBE, on the faces, the cell without the guest is magnetic, and the guest can change its moments. The clean WSi2 parts more easily within itself, so this isn't where the joint would break, and its own atoms may also gain by staying on the other face.", "r²SCAN": -0.28, "PBEsol": -0.13, "RPBE": -0.29}, {"member": "C as an interstitial", "note": "In r²SCAN, PBEsol and RPBE, on the faces, the cell without the guest is magnetic, and the guest can change its moments. The clean WSi2 parts more easily within itself, so this isn't where the joint would break, and its own atoms may also gain by staying on the other face.", "r²SCAN": -0.87, "PBEsol": -0.66, "RPBE": -0.89}, {"member": "N as an interstitial", "note": "In r²SCAN, PBEsol and RPBE, on the faces, the cell without the guest is magnetic, and the guest can change its moments. The clean WSi2 parts more easily within itself, so this isn't where the joint would break, and its own atoms may also gain by staying on the other face.", "r²SCAN": -0.79, "PBEsol": -0.59, "RPBE": -0.76}, {"member": "O as an interstitial", "note": "In r²SCAN, PBEsol and RPBE, on the faces, the cell without the guest is magnetic, and the guest can change its moments. The clean WSi2 parts more easily within itself, so this isn't where the joint would break, and its own atoms may also gain by staying on the other face.", "r²SCAN": -0.85, "PBEsol": -0.89, "RPBE": -1.11}, {"member": "F as an interstitial", "note": "In r²SCAN, PBEsol and RPBE, on the faces, the cell without the guest is magnetic, and the guest can change its moments. The clean WSi2 parts more easily within itself, so this isn't where the joint would break, and its own atoms may also gain by staying on the other face.", "r²SCAN": -2.5, "PBEsol": -2.57, "RPBE": -2.87}], "agreement": {"margin": 0.05, "all methods": {"on_each_member's_sign": {"agree": 5, "disagree": 0}, "on_each_pair's_order": {"agree": 9, "disagree": 0, "too_close_to_tell": 1}}, "PBEsol against r²SCAN": {"on_each_member's_sign": {"agree": 5, "disagree": 0}, "on_each_pair's_order": {"agree": 9, "disagree": 0, "too_close_to_tell": 1}, "mean_difference": 0.09, "mean_absolute_difference_as_percent_of_the_mean_size": 12.7, "mean_absolute_difference_in_changes_between_members_as_percent_of_their_mean_size": 17.7}, "RPBE against r²SCAN": {"on_each_member's_sign": {"agree": 5, "disagree": 0}, "on_each_pair's_order": {"agree": 9, "disagree": 0, "too_close_to_tell": 1}, "mean_difference": -0.126, "mean_absolute_difference_as_percent_of_the_mean_size": 13.0, "mean_absolute_difference_in_changes_between_members_as_percent_of_their_mean_size": 23.2}}}, {"quantity": "change in the ideal work of separation, in eV for each guest, when the interface is parted into two free faces, with the guest on the face of the other material", "methods_and_checks": ["r²SCAN relaxations, from a learned potential's search, with the other methods as single points on those structures, scaled to their own lattices. They're at 0 K, with one guest in a small periodic cell. A guest is kept to its named sort of site, in the bulk too, though it may prefer another. In our tests on 6 cases at interfaces, twice the area moved the lowest segregation energy by 0.04 eV on average (8% of the mean size, and at most 0.11 eV), and the change in the work of separation by 0.07 eV on average (8% of the mean size, and at most 0.18 eV). Harder searches on other potentials found a form over 0.05 eV lower, in the bulk or at the interface, in none of 20 random cases, and on the faces in 4 of 20. None of those tests had a compound wire or SiO2. An added guest in a conducting compound has many forms. This sort missed its lab check, of the sign of a guest's effect on adhesion. With the guest in the lowest form that counted on either face, r²SCAN (in some cases r²SCAN+rVV10) had the right sign in 12 of 13 cases where it lowers a measured adhesion, and in 6 of 11 where it raises one (3 of 11 before we found values on oxides' faces unsound, and stopped counting them). With the guest kept on the wire's face those were 9 of 13 and 9 of 11. Most of the measurements are loose, and a bare face can be far more reactive than a real one."], "members": [{"member": "B as an interstitial", "note": "In r²SCAN, PBEsol and RPBE, on the faces, the cell without the guest is magnetic, and the guest can change its moments. The clean WSi2 parts more easily within itself, so this isn't where the joint would break, and its own atoms may also gain by staying on the other face.", "r²SCAN": 0.19, "PBEsol": 0.29, "RPBE": 0.17}, {"member": "C as an interstitial", "note": "In r²SCAN, PBEsol and RPBE, on the faces, the cell without the guest is magnetic, and the guest can change its moments. The clean WSi2 parts more easily within itself, so this isn't where the joint would break, and its own atoms may also gain by staying on the other face.", "r²SCAN": -0.95, "PBEsol": -0.77, "RPBE": -1.04}, {"member": "N as an interstitial", "note": "In r²SCAN, PBEsol and RPBE, on the faces, the cell without the guest is magnetic, and the guest can change its moments. The clean WSi2 parts more easily within itself, so this isn't where the joint would break, and its own atoms may also gain by staying on the other face.", "r²SCAN": -1.94, "PBEsol": -1.78, "RPBE": -2.02}, {"member": "O as an interstitial", "note": "In r²SCAN, PBEsol and RPBE, on the faces, the cell without the guest is magnetic, and the guest can change its moments. The clean WSi2 parts more easily within itself, so this isn't where the joint would break, and its own atoms may also gain by staying on the other face.", "r²SCAN": -3.0, "PBEsol": -2.88, "RPBE": -3.05}, {"member": "F as an interstitial", "note": "In r²SCAN, PBEsol and RPBE, on the faces, the cell without the guest is magnetic, and the guest can change its moments. The clean WSi2 parts more easily within itself, so this isn't where the joint would break, and its own atoms may also gain by staying on the other face.", "r²SCAN": -3.89, "PBEsol": -3.87, "RPBE": -4.04}], "agreement": {"margin": 0.05, "all methods": {"on_each_member's_sign": {"agree": 5, "disagree": 0}, "on_each_pair's_order": {"agree": 10, "disagree": 0}}, "PBEsol against r²SCAN": {"on_each_member's_sign": {"agree": 5, "disagree": 0}, "on_each_pair's_order": {"agree": 10, "disagree": 0}, "mean_difference": 0.116, "mean_absolute_difference_as_percent_of_the_mean_size": 5.8, "mean_absolute_difference_in_changes_between_members_as_percent_of_their_mean_size": 3.7}, "RPBE against r²SCAN": {"on_each_member's_sign": {"agree": 5, "disagree": 0}, "on_each_pair's_order": {"agree": 10, "disagree": 0}, "mean_difference": -0.078, "mean_absolute_difference_as_percent_of_the_mean_size": 3.9, "mean_absolute_difference_in_changes_between_members_as_percent_of_their_mean_size": 2.9}}}]}